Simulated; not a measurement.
{"step": "BH3* + F* → BH2* + HF*", "covered_by": "F*, 12 in the cell, or 11.8 a nm²", "face": "Ru(0001)", "about": "Part of a network of reactions for the thermal atomic layer deposition of Ru on itself. The slab was cut from the crystal at rev-vdW-DF2's lattice (a = 2.711, c = 4.276 Å), and is 6.4 Å thick, with its lowest 50% of atoms held. In rev-vdW-DF2's tests of this slab with Cl, CO and an adatom, a finer k-mesh than the energies' moved an energy of adsorption by up to 0.01 eV (0.5%), a wider cell (where the site was the same) by 0.01 eV (0.6%), and more held layers by 0.07 eV (3.3%), where the percentages are of those energies' mean size.", "method": "Plane-wave PAW DFT in our DFT code. rev-vdW-DF2 made the structures and vibrations, from starts that learned potentials proposed, and r²SCAN+rVV10, optB88-vdW and RPBE are single points on those structures. optB88-vdW is close kin to rev-vdW-DF2, so their agreement shows little. RPBE has no dispersion, so it binds large fragments too weakly, to the slab and to each other. A star marks what is adsorbed. Energies are electronic, with no zero-point energy unless they say so. PET-MAD ran with D3 dispersion. The slab is Ru64, with its lowest 32 atoms held, in a cell of 1.02 nm² by 22.5 Å, with a dipole correction. Its k-mesh is 2×2 shifted for structures and 3×3 shifted for energies, which are extrapolated from a Gaussian smearing of 0.2 eV. Each energy had a search for lower electronic states. rev-vdW-DF2's also tested for a magnet, and the other methods have spin only where it found one. In a bond or a structure the slab's atoms are marked (s) and the layer's (l), and z is from the slab's highest atom under the layer alone. Atoms count as bonded within 1.22 times the sum of their covalent radii plus 0.1 Å, and hollows of different stacking aren't told apart. Wavenumbers are with the slab held still, so by the reduced mass the stretch of a bond to one of its atoms is too low, by up to about half where that atom is much the lighter. The layer is held still too, so the stretch of a heavy atom's bond to one of its light atoms can be several times too low. The layer's copies are spectators, and whatever the equation names is added to them. Every structure has that same count, which stay whole on the slab but are arranged anew, and its energy is taken against the layer alone, as its own search arranged it, which needn't be the lowest way. What is added can squeeze the spectators into the rest of a small cell, which can cost more than on a wide face at this coverage. Only a metal atom that is added, bare or in a complex, may bond to spectators, and not if one of its ligands is their like. Any other bond to one counts as another species, and so as another step. Whether such a layer would form, or last at a process's temperature, isn't tested here. Each reactant and product is at its lowest found, in a cell of its own with the whole layer.", "the_layer_alone_in_rev-vdW-DF2": {"copies_by_their_bonds": {"F to 3 Ru": 8, "F to 1 Ru": 4}}, "search": "The learned potential PET-MAD began 18 scans and 40 guesses with the bonds half made, tried tops in 112 further arrangements of the spectators, and refined the lowest. DFT tried 3 of its lowest paths, and a lower one may exist. Moves between sites, of the spectators too, are taken to be faster than the step.", "known_errors": ["Against 15 barriers of small molecules on Ru, Rh, Ir and NiAl, derived from measurements (three are those of functionals that match molecular beams, one of them RPBE), the mean absolute error was 0.41 eV (46% of the mean size) in rev-vdW-DF2, 0.50 (55%) in r²SCAN+rVV10, 0.35 (39%) in optB88-vdW and 0.16 (18%) in RPBE. On average rev-vdW-DF2 put the 7 from the gas 0.56 eV (77%) too low, the 5 splittings on the surface 0.29 eV (31%) too low and the 3 recombinations 0.28 eV (22%) too high. In rev-vdW-DF2, 29 differences between them of over 0.2 eV (0.87 on average) were 58% off, and 86% had the right sign. So rev-vdW-DF2 missed our pass mark (0.2 eV and 25%, with differences under 50% off and 85% right in sign). RPBE met it. Trends between faces are barely tested. No measured case had a halogen, a precursor or a large ligand, or was on Mo or a silicide.", "That check is of clean faces. Among spectators only two values were checked, water's binding among O on Ru and CO's barrier to burning among O on Rh (with 0.44 of a layer, against the measured 0.5), and the mean absolute error was 0.18 eV (20% of the mean size) in rev-vdW-DF2, 0.33 (37%) in r²SCAN+rVV10, 0.18 (21%) in optB88-vdW and 0.27 (30%) in RPBE. These are too few for a pass.", "A lower arrangement may exist. A fragment that is no step's reactant has seldom had such a start.", "Of 161 random states and tops on covered faces, a search twice as long from another seed found one lower by over 0.1 eV for 29 (18%), by 1.12 eV at most, and only a higher one for 25. It found one for 1 of the 2 that had none.", "In 14 random cases with no spin in the narrower cells, VASP's r²SCAN+rVV10 gave the saddles' heights over their two ends within 0.008 eV of this program's on average (1.0% of their mean size), and 0.04 eV at worst."], "outcome": "On the lowest proposed path DFT couldn't converge this step's saddle, so the barrier is only an estimate, which may be too high or too low. The top is no stationary point: DFT relaxed it with its reacting coordinates held where PET-MAD's path was highest, and with springs on any other bond within the adsorbate that was about to part. ", "top_above_the_reactants_eV": {"clean": {"rev-vdW-DF2": 1.08, "r²SCAN+rVV10": 1.21, "optB88-vdW": 1.13, "RPBE": 1.05}}, "top_above_the_products_eV": {"clean": {"rev-vdW-DF2": 0.21, "r²SCAN+rVV10": 0.21, "optB88-vdW": 0.24, "RPBE": 0.36}}, "reaction_energy_eV": {"covered": {"rev-vdW-DF2": -0.89, "r²SCAN+rVV10": -0.89, "optB88-vdW": -0.91, "RPBE": -1.03, "range": "0.14 eV, 15% of their mean size (0.02 eV without RPBE)", "signs": "agree"}, "clean": {"rev-vdW-DF2": 0.87, "r²SCAN+rVV10": 1.0, "optB88-vdW": 0.9, "RPBE": 0.69}}, "in_rev-vdW-DF2": {"apart": {"BH3*": "B to 3 Ru; H to 1 Ru (×3)", "F*": "F to 3 Ru", "BH2*": "B to 3 Ru; H to 1 Ru", "HF*": "F to 1 Ru"}, "at_the_top": {"bonds_to_the_slab_Å": {"B1–Ru(s)": [2.16, 2.19, 2.24], "H3–Ru(s)": [1.78], "H4–Ru(s)": [1.89], "F5–Ru(s)": [2.01]}, "own_bonds_Å": {"B1–H2": 1.2, "B1–H3": 1.33, "B1–H4": 1.51}, "bader_charge_e": -0.42, "bader_charges_e": {"B1": 0.81, "H2": -0.45, "H3": -0.33, "H4": 0.11, "F5": -0.56}, "work_function_eV": {"the_layer_alone": 7.5, "with_it": 7.33}, "wavenumbers_cm-1": "773i 174 252 332 383 459 468 530 554 612 755 975 1330 1748 2561", "to_the_nearest_spectators_Å": ["H4–F(l) 2.18", "H3–F(l) 2.44", "F5–F(l) 2.61"]}}, "notes": ["HF* is bound differently on the clean face (no bond to the slab), so the two faces' values are of unlike states."], "notes_on_the_results": {"doubts": ["In rev-vdW-DF2 1 of 6 starts of HF* didn't stay as they were. The lowest of those bonded to a spectator, or changed or pushed off one, 0.31 eV above the given state."]}, "run_times": ["a search for a fragment's layers with the learned potential PET-MAD (88 atoms): 1,569 s on 16 vCPUs (AMD EPYC).", "anneals by molecular dynamics, and relaxations with a learned potential, and not DFT (76 atoms): 120 s on one shared H100.", "relaxations with a learned potential, and not DFT (76 atoms): 2 s on one shared H100.", "rev-vdW-DF2 relaxation of a slab in our DFT code, 4 runs (76 atoms): 44 to 110 s each on 16 vCPUs (AMD EPYC).", "rev-vdW-DF2 single point on a slab in our DFT code, with a search for lower electronic states, 3 runs (76 to 81 atoms): 32 to 524 s each on 16 vCPUs (AMD EPYC, Intel Xeon).", "a search for a fragment's poses with the learned potential PET-MAD (68 atoms): 91 s on 16 vCPUs (AMD EPYC).", "a search for a step's saddles with the learned potential PET-MAD, 2 runs (69 to 81 atoms): 2,436 to 3,088 s each on 16 vCPUs (AMD EPYC, Intel Xeon).", "a search for a fragment's poses among spectators with the learned potential PET-MAD (80 atoms): 238 s on 16 vCPUs (AMD EPYC).", "rev-vdW-DF2 search for a saddle and its ends in our DFT code, with the learned potential PET-MAD choosing the steps (81 atoms): 3,139 s on 16 vCPUs (Intel Xeon).", "r²SCAN+rVV10 single point on a slab in our DFT code, with a search for lower electronic states, 2 runs (76 to 81 atoms): 122 to 158 s each on 16 vCPUs (AMD EPYC).", "optB88-vdW single point on a slab in our DFT code, with a search for lower electronic states, 2 runs (76 to 81 atoms): 39 to 121 s each on 16 vCPUs (AMD EPYC, Intel Xeon).", "RPBE single point on a slab in our DFT code, with a search for lower electronic states, 2 runs (76 to 81 atoms): 35 to 58 s each on 16 vCPUs (AMD EPYC).", "rev-vdW-DF2 force constants of an adsorbate by finite differences in our DFT code (81 atoms): 1,122 s on 16 vCPUs (Intel Xeon)."]}